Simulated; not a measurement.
{"formula": "SrZnSb2", "space_group": "Pnma", "property": "optical response and colour of a metal", "method": {"name": "r²SCAN+rVV10", "program": "dft", "known_error": "In our tests on 21 metals, its reflectance near 633 nm missed the measured one by 4 percentage points in the median, but by 19 to 28 in copper, TiN and AuAl₂, and in an earlier test by 38 in VN."}, "notes": ["The spectrum is that of independent particles, without local fields or spin–orbit coupling. The free electrons' damping isn't calculated, but taken as 0.1 eV. The transitions between bands are smeared by 0.1 eV, and their lifetimes, which would smooth peaks and dips, are left out.", "A reflectance is a flat surface's at normal incidence, and the colour is that of its mirror reflection in daylight. They and ε are means over polarisations. The film is free-standing and has that mean ε, and the sunlight is AM1.5G. The sphere is far smaller than the wavelength, and a value for a range is a mean over photon energy. The dip is the lowest clear local minimum from 390 to 750 nm, and its place is only rough."], "caution": "Some of these results are doubtful; see the notes after them.", "values": {"unscreened_plasma_energy_of_free_electrons_eV": null, "polarisation_of_plasmon_and_onset": "none, as they are those of the mean ε", "lowest_plasmon_eV": null, "interband_onset_eV": null, "reflectance_percent": {"450 nm": 49, "550 nm": 35, "633 nm": 40, "650 nm": 41}, "permittivity_at_633_nm": {"ε1": 6.8, "ε2": 8.9}, "dip_in_reflectance": {"wavelength_nm": 540, "reflectance_percent": 35}, "interband_ε2": {"0.5 eV": 33, "0.75 eV": 29, "1 eV": 18, "1.25 eV": 17, "1.5 eV": 21, "2 eV": 8.7, "3 eV": 22, "5 eV": 8.9}, "colour_CIELAB": {"L*": 67, "a*": 8, "b*": -12, "C*": 14}, "sunlight_absorbed_by_an_opaque_piece_percent": 54, "daylight_through_a_10_nm_film_percent": 41, "width_of_hyperbolic_range_eV": 0.0, "absorption_of_a_small_sphere_in_water_um2_per_um3": {"400 to 700 nm": 9.2, "700 to 1350 nm": 3.9}, "mean_interband_ε2_from_800_to_2500_nm": 23}, "structure": {"cell": {"a": 22.764, "b": 4.381, "c": 4.428}, "sites": [["Sr", "4c", 0.1162, 0.25, 0.2267], ["Zn", "4c", 0.2501, 0.25, 0.7261], ["Sb", "4c", 0.0013, 0.25, 0.7181], ["Sb", "4c", 0.3223, 0.25, 0.2265]], "relaxed_in": "r²SCAN+rVV10", "starting_structure": "a measured one from the Crystallography Open Database"}, "ground_state": {"method": "r²SCAN+rVV10", "program": "dft", "energy_above_hull_meV_per_atom": 0, "magnetic_order": "none"}, "notes_on_the_results": {"notes": ["In this method it is a semimetal, whose few free carriers depend on how the Fermi level is smeared. Their plasma energy comes out about 0.9 eV (0.7 along a, 1.1 along b and 0.9 along c), which is too rough to count as a value, and the plasmon gets none either.", "Up to 8 eV, the mean ε₂ of the transitions between bands has local peaks of 34 at 0.6 eV, 22 at 1.4 eV and 23 at 2.9 eV. It is already over 1 at 0.3 eV, the lowest energy that is looked at, so no onset is given.", "At 633 nm, depending on the polarisation, it reflects 38% along a, 38% along b and 44% along c, a contrast of 6 points.", "Between 0.5 and 5 eV, a small sphere of it in water absorbs with its most prominent peak at 1.96 eV, where its cross-section for each volume is 11 μm² per μm³ and ε is 1.7 + 9.4i for the polarisation that absorbs most. By 5 eV that cross-section has risen further, to 59. The sphere's plasmon needs ε₁ near −3.5 and a small ε₂.", "From 2.98 eV to 3.97 eV, ε₁ is negative for one polarisation and positive for another, and that is the widest of several such stretches. But to count as hyperbolic it has to be larger in size than ε₂ in both, and no such range is 0.05 eV wide. Within that stretch it comes nearest at 3.60 eV, where ε is 9.8 + 16i along a, −3.2 + 14i along b and −3.1 + 14i along c.", "The remaining notes are on the crystal's structure and ground state.", "The ground state's bands, in r²SCAN+rVV10, touch or overlap only slightly, and that functional can close a real gap."]}, "run_times": {"this_property": ["r²SCAN+rVV10 single point with independent-particle optics (16 atoms, 144 k-points, 140 empty bands): 46 min on 16 vCPUs (Intel Xeon)."]}}